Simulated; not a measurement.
{"formula": "MgRh4B4", "space_group": "P4_2/nmc", "property": "Bader charges", "method": {"name": "r²SCAN, with Bader's analysis of the density", "program": "our DFT code", "known_error": "In our tests on over 100 crystals, our DFT code's and VASP's mean charges of an element differed by 0.01 e in the median, and by about 0.3 e at most, in perchlorates, where our DFT code's match a calculation with all the electrons."}, "notes": ["A Bader charge is not an oxidation state: in a salt it's usually smaller, and in an alloy it also counts how the atoms share the space.", "Our own script averages the atoms' charges, and gives any maximum of the density on a bond between two like atoms of a non-metal or metalloid to those atoms.", "Electrons between the atoms, as in an electride, count as an atom's unless the density has a maximum there."], "values": {"mean_charges_e": {"Mg": 1.69, "Rh": -0.39, "B": -0.03}, "mean_basin_volumes_Å3": {"Mg": 5.8, "Rh": 15.8, "B": 7.9}}, "structure": {"origin_choice": 2, "cell": {"a": 5.315, "c": 7.12}, "sites": [["Mg", "2a", 0.75, 0.25, 0.75], ["Rh", "8g", 0.25, 0.5036, 0.598], ["B", "8g", 0.25, 0.0765, 0.8941]], "relaxed_in": "r²SCAN", "starting_structure": "a calculated one from the Alexandria database"}, "ground_state": {"method": "r²SCAN", "program": "our DFT code", "energy_above_hull_meV_per_atom": 51, "magnetic_order": "none"}, "run_times": {"this_property": ["Our DFT code, r²SCAN single point with Bader charges (18 atoms, 490 k-points): 13 s on 16 vCPUs (AMD EPYC)."]}}